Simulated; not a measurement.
{"formula": "Cs3FeS3", "space_group": "Cmce", "property": "phonon spectrum", "method": {"name": "harmonic phonons by finite displacements in r²SCAN+rVV10", "program": "Our DFT code for the forces and phonopy 4.13 for the interpolation, with our own scripts for the force constants and sums", "known_error": "In our tests of r²SCAN, 11 of 136 crystals with a measured structure had an imaginary mode, and in 7 crystals whose lowest mode was at 20i to 73i cm⁻¹, VASP's lay within 9 cm⁻¹ of it."}, "notes": ["The force constants are from frozen waves at 6 distinct wavevectors, on a superlattice that is at least 14 Å across.", "The LO–TO splitting is from Born charges and ε∞ found by perturbation theory in our DFT code with PBEsol+U, on the crystal as relaxed in PBEsol+U, with a U of 3.5 eV on Fe, so the longitudinal modes and the highest frequency are less sure than the rest.", "The optical frequencies at Γ are without the shift of the longitudinal modes.", "The zone's boundary is listed only where a wave doubles the cell.", "The dispersion's lines are in the reciprocal axes of the conventional cell, and run from Γ up to the wave that doubles the primitive cell. A point with * is interpolated, which is least sure for the lowest branches, and can make a real mode imaginary. At ζ = 0 the longitudinal modes have their shift for that direction.", "A negative frequency is an imaginary one.", "Wavevectors q are in the reciprocal axes of the conventional cell.", "The remaining notes are on the crystal's structure and ground state.", "Without a U, the gap in r²SCAN+rVV10 of a compound with moments on an open d shell can be several times too narrow.", "r²SCAN+rVV10 can choose the wrong magnetic order, or give one to a crystal that really has none."], "caution": "Some of these results are doubtful; see the notes after them.", "values": {"has_imaginary_modes": true, "most_imaginary_frequency_cm-1": -10, "most_imaginary_at": "Γ", "highest_frequency_cm-1": 370, "optical_frequencies_at_gamma_cm-1": [-10, 16, 23, 29, 33, 34, 36, 40, 41, 44, 47, 50, 51, 51, 51, 53, 53, 55, 57, 59, 61, 62, 62, 66, 67, 68, 68, 69, 71, 71, 71, 74, 81, 87, 88, 91, 94, 95, 95, 100, 102, 104, 104, 107, 108, 118, 121, 130, 132, 145, 147, 149, 150, 150, 154, 166, 168, 168, 173, 174, 174, 186, 190, 190, 196, 278, 278, 291, 291, 323, 328, 335, 336, 336, 337, 338, 339, 341, 353, 360, 364], "highest_longitudinal_frequency_at_gamma_cm-1": 370, "frequencies_at_zone_boundary_cm-1": {"q = (1, 0, 0)": [3, 15, 21, 21, 32, 35, 35, 42, 43, 44, 44, 44, 46, 47, 48, 49, 50, 50, 50, 50, 53, 57, 57, 58, 58, 61, 62, 66, 67, 68, 68, 69, 70, 73, 75, 79, 88, 88, 90, 92, 93, 93, 100, 101, 102, 103, 106, 107, 118, 123, 135, 135, 145, 146, 147, 148, 151, 162, 168, 169, 171, 171, 177, 180, 186, 189, 190, 195, 278, 278, 291, 292, 325, 334, 335, 335, 335, 340, 345, 346, 353, 355, 356, 362], "q = (0, 0, 1/2)": [10, 10, 19, 19, 25, 25, 34, 34, 38, 38, 39, 39, 44, 44, 48, 48, 48, 48, 52, 52, 59, 59, 61, 61, 62, 62, 62, 62, 65, 65, 68, 68, 69, 69, 79, 79, 89, 89, 92, 92, 97, 97, 102, 102, 108, 108, 118, 118, 119, 119, 131, 131, 146, 146, 150, 150, 152, 152, 167, 167, 171, 171, 173, 173, 187, 187, 193, 193, 278, 278, 291, 291, 325, 325, 335, 335, 338, 338, 338, 338, 356, 356, 366, 366], "q = (1, 0, 1/2)": [25, 25, 26, 26, 36, 36, 37, 37, 42, 42, 44, 44, 47, 47, 48, 48, 48, 48, 49, 49, 55, 55, 56, 56, 60, 60, 64, 64, 65, 65, 67, 67, 67, 67, 77, 77, 87, 87, 94, 94, 94, 94, 99, 99, 107, 107, 108, 108, 120, 120, 134, 134, 146, 146, 147, 147, 156, 156, 169, 169, 170, 170, 178, 178, 185, 185, 194, 194, 278, 278, 291, 291, 329, 329, 335, 335, 339, 339, 345, 345, 355, 355, 359, 359], "q = (1/2, 1/2, 0)": [26, 26, 29, 29, 34, 34, 36, 36, 37, 37, 45, 45, 46, 46, 48, 48, 54, 54, 57, 57, 58, 58, 61, 61, 62, 62, 64, 64, 65, 65, 68, 68, 70, 70, 77, 77, 89, 89, 93, 93, 97, 97, 102, 102, 108, 108, 109, 109, 123, 123, 133, 133, 149, 149, 153, 153, 155, 155, 168, 168, 173, 173, 177, 177, 189, 189, 193, 193, 279, 279, 290, 290, 327, 327, 335, 335, 338, 338, 344, 344, 353, 353, 355, 355], "q = (1/2, 1/2, 1/2)": [27, 27, 32, 32, 36, 36, 36, 36, 38, 38, 42, 42, 46, 46, 50, 50, 51, 51, 55, 55, 59, 59, 60, 60, 61, 61, 62, 62, 65, 65, 66, 66, 70, 70, 78, 78, 90, 90, 94, 94, 100, 100, 103, 103, 104, 104, 109, 109, 122, 122, 133, 133, 149, 149, 153, 153, 154, 154, 168, 168, 174, 174, 177, 177, 190, 190, 192, 192, 279, 279, 290, 290, 326, 326, 335, 335, 340, 340, 341, 341, 353, 353, 354, 354]}, "dispersion_cm-1": {"(ζ, 0, 0)": {"ζ = 0": [-10, 0, 0, 0, 16, 23, 29, 33, 34, 36, 40, 41, 44, 47, 50, 51, 51, 51, 53, 53, 55, 57, 59, 61, 62, 63, 66, 67, 67, 68, 69, 71, 71, 71, 74, 81, 87, 88, 94, 95, 95, 100, 102, 104, 104, 107, 107, 108, 118, 121, 130, 132, 145, 147, 149, 150, 150, 154, 166, 168, 168, 174, 174, 181, 186, 189, 190, 195, 278, 278, 291, 292, 323, 335, 335, 336, 337, 338, 339, 341, 353, 355, 360, 364], "ζ = 1/2*": [-4, 9, 12, 23, 26, 31, 31, 35, 36, 40, 42, 43, 44, 45, 46, 47, 51, 52, 53, 56, 57, 57, 58, 58, 61, 61, 62, 66, 67, 68, 69, 70, 71, 72, 74, 80, 87, 88, 93, 94, 94, 99, 100, 102, 103, 103, 107, 108, 118, 122, 133, 133, 145, 147, 148, 149, 151, 158, 168, 168, 169, 172, 178, 179, 188, 188, 190, 195, 278, 278, 291, 292, 324, 334, 335, 335, 337, 340, 341, 343, 354, 355, 360, 361], "ζ = 1": [3, 15, 21, 21, 32, 35, 35, 42, 43, 44, 44, 44, 46, 47, 48, 49, 50, 50, 50, 50, 53, 57, 57, 58, 58, 61, 62, 66, 67, 68, 68, 69, 70, 73, 75, 79, 88, 88, 90, 92, 93, 93, 100, 101, 102, 103, 106, 107, 118, 123, 135, 135, 145, 146, 147, 148, 151, 162, 168, 169, 171, 171, 177, 180, 186, 189, 190, 195, 278, 278, 291, 292, 325, 334, 335, 335, 335, 340, 345, 346, 353, 355, 356, 362]}, "(0, ζ, 0)": {"ζ = 0": [-10, 0, 0, 0, 16, 23, 29, 33, 34, 36, 40, 41, 44, 47, 50, 51, 51, 53, 53, 54, 55, 57, 59, 61, 62, 63, 66, 67, 67, 68, 70, 71, 71, 71, 74, 81, 87, 88, 91, 94, 95, 100, 102, 102, 104, 107, 108, 115, 118, 121, 132, 134, 147, 149, 150, 150, 154, 155, 166, 168, 168, 173, 174, 174, 186, 189, 190, 196, 278, 278, 291, 291, 323, 328, 335, 335, 336, 337, 338, 341, 351, 353, 360, 370], "ζ = 1/2*": [24, 25, 29, 32, 33, 34, 35, 37, 37, 40, 44, 44, 46, 47, 47, 49, 53, 54, 57, 57, 57, 59, 60, 60, 61, 62, 64, 64, 66, 66, 69, 69, 69, 71, 76, 77, 89, 90, 93, 94, 96, 97, 102, 103, 107, 108, 108, 110, 122, 123, 132, 134, 149, 149, 149, 152, 157, 157, 168, 168, 171, 173, 177, 179, 188, 190, 193, 193, 279, 279, 289, 290, 325, 330, 335, 335, 336, 339, 343, 346, 349, 352, 355, 356], "ζ = 1": [3, 15, 21, 21, 32, 35, 35, 42, 43, 44, 44, 44, 46, 47, 48, 49, 50, 50, 50, 50, 53, 57, 57, 58, 58, 61, 62, 66, 67, 68, 68, 69, 70, 73, 75, 79, 88, 88, 90, 92, 93, 93, 100, 101, 102, 103, 106, 107, 118, 123, 135, 135, 145, 146, 147, 148, 151, 162, 168, 169, 171, 171, 177, 180, 186, 189, 190, 195, 278, 278, 291, 292, 325, 334, 335, 335, 335, 340, 345, 346, 353, 355, 356, 362]}, "(0, 0, ζ)": {"ζ = 0": [-10, 0, 0, 0, 16, 23, 30, 33, 34, 36, 40, 41, 44, 47, 50, 51, 51, 51, 53, 54, 55, 57, 59, 61, 62, 63, 66, 67, 67, 68, 69, 71, 71, 71, 74, 81, 87, 88, 91, 94, 95, 98, 102, 104, 104, 107, 108, 118, 121, 124, 130, 132, 145, 147, 149, 150, 150, 154, 166, 168, 168, 173, 174, 174, 186, 190, 190, 195, 278, 278, 291, 291, 323, 328, 335, 335, 337, 338, 338, 339, 353, 360, 364, 365], "ζ = 1/4*": [5, 10, 12, 14, 21, 26, 27, 32, 36, 37, 39, 41, 45, 46, 47, 48, 50, 52, 53, 55, 56, 59, 60, 61, 62, 62, 65, 66, 67, 67, 68, 68, 69, 71, 75, 81, 88, 89, 91, 93, 96, 98, 102, 103, 107, 108, 110, 118, 120, 123, 131, 132, 145, 147, 149, 150, 150, 153, 167, 168, 169, 173, 173, 174, 186, 189, 191, 195, 278, 278, 291, 291, 324, 327, 335, 335, 338, 338, 338, 339, 354, 359, 365, 365], "ζ = 1/2": [10, 10, 19, 19, 25, 25, 34, 34, 38, 38, 39, 39, 44, 44, 48, 48, 48, 48, 52, 52, 59, 59, 61, 61, 62, 62, 62, 62, 65, 65, 68, 68, 69, 69, 79, 79, 89, 89, 92, 92, 97, 97, 102, 102, 108, 108, 118, 118, 119, 119, 131, 131, 146, 146, 150, 150, 152, 152, 167, 167, 171, 171, 173, 173, 187, 187, 193, 193, 278, 278, 291, 291, 325, 325, 335, 335, 338, 338, 338, 338, 356, 356, 366, 366]}}, "density_of_states": {"bin_width_cm-1": 20, "percent_of_modes": [1, 10, 16, 15, 8, 7, 4, 7, 7, 5, 0, 0, 0, 2, 2, 0, 7, 6, 1], "percent_imaginary": "<0.1"}, "mean_frequency_cm-1": null, "zero_point_energy_meV_per_atom": null, "vibrational_entropy_J_per_K_mol_atoms": null, "isochoric_heat_capacity_J_per_K_mol_atoms": null}, "structure": {"cell": {"a": 19.239, "b": 7.23, "c": 13.375}, "sites": [["Cs", "8f", 0, 0.1191, 0.1907], ["Cs", "16g", 0.1775, 0.1429, 0.8756], ["Fe", "8d", 0.4239, 0, 0], ["S", "8f", 0, 0.2177, 0.4422], ["S", "16g", 0.1422, 0.1249, 0.6216]], "relaxed_in": "r²SCAN+rVV10", "starting_structure": "a calculated one from the Materials Project"}, "ground_state": {"method": "r²SCAN+rVV10", "program": "our DFT code", "energy_above_hull_meV_per_atom": 0, "magnetic_order": "antiferromagnetic"}, "notes_on_the_results": {"notes": ["There are imaginary modes at 1 of the 6 wavevectors that were calculated. The lowest calculated mode is 10i cm⁻¹ at Γ. It has 75% of its kinetic energy on Cs and 22% on S. S moves furthest. So the crystal would probably distort at 0 K, unless zero-point motion prevents it. Heat can make such a structure stable, which harmonic phonons can't show.", "The sums over the modes don't count as values, since they need every mode to be real. With every imaginary mode taken as a real one of the same size, the sums over the zone give a mean frequency of 137 cm⁻¹, a zero-point energy of 25.4 meV per atom, and at 298 K an entropy of 43.3 and a heat capacity of 23.6 J/(K·mol of atoms). The lowest gap in the spectrum runs from 124 to 130 cm⁻¹.", "The forces are those of its calculated antiferromagnetic order at 0 K."]}, "run_times": {"this_property": ["Our DFT code, r²SCAN+rVV10 single point, 103 runs (spin-polarised): from 70 s (56 atoms, 24 k-points) to 4.4 min (112 atoms, 12 k-points) on 16 vCPUs (AMD EPYC), summing to 4.3 h.", "Our DFT code, PBEsol+U single point, 2 runs (56 atoms, spin-polarised): 24 s (6 k-points) and 39 s (30 k-points) on 16 vCPUs (AMD EPYC).", "Our DFT code, PBEsol+U relaxation (56 atoms, 6 k-points, spin-polarised, 5 steps): 33 s on 16 vCPUs (AMD EPYC).", "Our DFT code, PBEsol+U single point with band energies, 2 runs (56 atoms, 30 k-points, spin-polarised): 85 s (bands at 15 k-points) and 95 s (bands at 27 k-points) on 16 vCPUs (AMD EPYC).", "Our DFT code, PBEsol+U DFPT permittivity and Born charges with their ground state (56 atoms, 8 k-points, further k-points of its own for the field's response, spin-polarised): 2.8 min on 16 vCPUs (AMD EPYC).", "phonopy, phonon spectrum and thermal properties from given force constants (28 atoms): 11 s on 4 vCPUs (Intel Xeon).", "phonopy, phonon density of states from given force constants (28 atoms): 2 s on 4 vCPUs (Intel Xeon).", "phonopy, phonon dispersion from given force constants (28 atoms): 2 s on 4 vCPUs (Intel Xeon).", "Together these used 71 vCPU-hours."]}}